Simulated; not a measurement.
{"material": "Pnnm CuSe₂(101) on Fm-3m Ca(100)", "family": "joints between two conductors", "design": {"substrate": "Ca", "film": "CuSe2", "fit": 1}, "method": "Our DFT code. r²SCAN+rVV10 with PAW at 480 eV and a dipole correction, on two stoichiometric slabs that meet at one interface, in vacuum. Each slab is about 12 Å thick. The learned potential PET-MAD, with D3, thins the strained film, relaxes each slab's far face, and searches the placings of a few stored endings. It moves a magnetic metal, and some other magnets, only as a whole, and those thin as a usual metal does. For up to three pairs of endings, DFT then relaxes up to 6 Å on each side of the interface, with the rest of the film rigid, and the same atoms of each slab alone. The values are those of the pair with the highest work of separation less the cost of its two cuts, which is the potential's less what the bare slabs gain in DFT. The crystals were relaxed once beforehand in VASP's r²SCAN+rVV10, and PET-MAD ranked their faces.", "check_against_measurements": {"summary": "The works were compared with published values for 30 pairs. The 6 pairs of solid elements, whose values rest on estimated surface energies, were 0.27 J/m² off (root mean square), but the 24 of a metal on a carbide, nitride or boride, mostly measured as liquid drops and then raised by 28% (the median by which the solid metals' calculated surface energies exceed their liquids' measured surface tensions), were 1.3 J/m² too high on average, and their differences hardly beat predicting none (1.15 against 1.26 J/m²). The work functions of 41 faces, nearly all of elements, were 0.31 eV off, and 0.11 eV too low on average. Works between other compounds, and the distance, are unchecked. About a fifth of the library was added after this comparison: most of its magnets, ordered alloys and semimetals, every crystal of over 24 atoms, and those with Pr, Nd or a noble gas.", "properties": {"work of separation": {"bar": "missed, with an error in a change of 1.18 J/m², against a bar of 0.45 and 1.44 for predicting no change", "least_change_taken_as_resolved": "1.45 J/m²"}, "contact potential": {"bar": "missed, with an error in a change of 0.41 eV, against a bar of 0.30 and 0.82 for predicting no change", "least_change_taken_as_resolved": "0.45 eV"}}}, "no_result": "In the learned potential PET-MAD the two crystals' atoms mix at once, so the search found no abrupt interface."}